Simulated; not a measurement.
{"formula": "KLiN2H4S2O6", "space_group": "P2_1", "property": "Raman spectrum", "method": {"name": "harmonic modes at Γ, from force constants, Born charges and Raman tensors by perturbation theory in r²SCAN, with Placzek's formula for a powder's areas at 532 nm and 300 K, off resonance", "program": "The DFT code, with our own scripts for the modes, their symmetries and their areas", "known_error": "In our tests on 40 insulators, half of 110 measured Raman lines were met within 1.4%, and nine in ten within 7%; the line of largest area was the one that is measured strongest in 8 of 10 crystals (whose spectra we took from memory), and no efficiency was set against a measured one."}, "notes": ["Strongest means of largest area. Widths aren't calculated, and a narrow line may stand taller.", "Only a few kinds of bond are examined in naming a mode's motion, so it may also stretch others.", "Stability away from Γ wasn't calculated.", "The remaining notes are on the crystal's structure and ground state.", "The gap in r²SCAN is typically 20 to 30% too narrow, by our tests."], "caution": "Some of these results are doubtful; see the notes after them.", "structure": {"cell": {"a": 5.18, "b": 8.461, "c": 8.836, "beta": 105.15}, "sites": [["K", "2a", 0.2039, 0, 0.0379], ["Li", "2a", 0.0979, 0.6892, 0.6581], ["N", "2a", 0.4128, 0.3092, 0.7375], ["N", "2a", 0.4462, 0.4518, 0.4266], ["H", "2a", 0.3268, 0.5476, 0.4291], ["H", "2a", 0.3569, 0.9827, 0.5408], ["H", "2a", 0.46, 0.3397, 0.6356], ["H", "2a", 0.4897, 0.2011, 0.7771], ["S", "2a", 0.0857, 0.308, 0.7055], ["S", "2a", 0.3608, 0.3701, 0.25], ["O", "2a", 0.0022, 0.4734, 0.6789], ["O", "2a", 0.0339, 0.7116, 0.4337], ["O", "2a", 0.0334, 0.243, 0.8465], ["O", "2a", 0.0777, 0.3307, 0.2264], ["O", "2a", 0.4033, 0.4822, 0.1333], ["O", "2a", 0.4727, 0.7288, 0.738]], "relaxed_in": "r²SCAN", "starting_structure": "a measured one from the Crystallography Open Database"}, "values": {"lines_allowed_by_symmetry": 93, "strongest_line_cm-1": 3305, "strongest_line_percent_of_area": 15, "strongest_line_efficiency_1e-9_per_cm_per_sr": 37, "total_efficiency_1e-9_per_cm_per_sr": 240, "lines": [{"frequency_cm-1": 56, "symmetry": "A", "area_percent_of_strongest": "<1", "kinetic_energy_and_motion": "O 55%, S 24%; shifts NH₂SO₃ groups"}, {"frequency_cm-1": 62, "symmetry": "A", "area_percent_of_strongest": 2, "kinetic_energy_and_motion": "O 45%, S 24%, K 16%; shifts NH₂SO₃ groups"}, {"frequency_cm-1": 64, "symmetry": "B", "area_percent_of_strongest": 4, "kinetic_energy_and_motion": "O 71%, S 20%; shifts NH₂SO₃ groups"}, {"frequency_cm-1": 75, "symmetry": "B", "area_percent_of_strongest": 1, "kinetic_energy_and_motion": "O 61%, S 20%; shifts NH₂SO₃ groups"}, {"frequency_cm-1": 76, "symmetry": "A", "area_percent_of_strongest": "<1", "kinetic_energy_and_motion": "O 49%, S 25%; shifts NH₂SO₃ groups"}, {"frequency_cm-1": 83, "symmetry": "A", "area_percent_of_strongest": 3, "kinetic_energy_and_motion": "K 44%, O 38%"}, {"frequency_cm-1": 88, "symmetry": "B", "area_percent_of_strongest": "<1", "kinetic_energy_and_motion": "K 50%, O 36%"}, {"frequency_cm-1": 97, "symmetry": "B", "area_percent_of_strongest": "<1", "kinetic_energy_and_motion": "O 49%, N 29%; turns NH₂SO₃ groups"}, {"frequency_cm-1": 97, "symmetry": "A", "area_percent_of_strongest": 1, "kinetic_energy_and_motion": "O 66%, K 24%; turns NH₂SO₃ groups"}, {"frequency_cm-1": 108, "symmetry": "B", "area_percent_of_strongest": 1, "kinetic_energy_and_motion": "K 53%, O 26%"}, {"frequency_cm-1": 109, "symmetry": "A", "area_percent_of_strongest": 4, "kinetic_energy_and_motion": "K 51%, O 29%"}, {"frequency_cm-1": 111, "symmetry": "A", "area_percent_of_strongest": 2, "kinetic_energy_and_motion": "O 42%, K 35%"}, {"frequency_cm-1": 113, "symmetry": "B", "area_percent_of_strongest": 1, "kinetic_energy_and_motion": "O 66%; turns NH₂SO₃ groups"}, {"frequency_cm-1": 117, "symmetry": "B", "area_percent_of_strongest": 3, "kinetic_energy_and_motion": "O 52%, K 24%, S 15%"}, {"frequency_cm-1": 120, "symmetry": "A", "area_percent_of_strongest": 3, "kinetic_energy_and_motion": "O 55%, S 27%; shifts NH₂SO₃ groups"}, {"frequency_cm-1": 130, "symmetry": "B", "area_percent_of_strongest": 3, "kinetic_energy_and_motion": "N 37%, O 36%; turns NH₂SO₃ groups"}, {"frequency_cm-1": 131, "symmetry": "A", "area_percent_of_strongest": "<1", "kinetic_energy_and_motion": "O 51%, N 18%"}, {"frequency_cm-1": 136, "symmetry": "A", "area_percent_of_strongest": 1, "kinetic_energy_and_motion": "O 49%, N 29%; turns NH₂SO₃ groups"}, {"frequency_cm-1": 139, "symmetry": "B", "area_percent_of_strongest": "<1", "kinetic_energy_and_motion": "O 55%, N 24%; turns NH₂SO₃ groups"}, {"frequency_cm-1": 145, "symmetry": "A", "area_percent_of_strongest": 1, "kinetic_energy_and_motion": "O 52%, N 30%; turns NH₂SO₃ groups"}, {"frequency_cm-1": 149, "symmetry": "B", "area_percent_of_strongest": "<1", "kinetic_energy_and_motion": "O 53%, S 23%; shifts NH₂SO₃ groups"}, {"frequency_cm-1": 165, "symmetry": "A", "area_percent_of_strongest": 3, "kinetic_energy_and_motion": "O 52%, N 22%; turns NH₂SO₃ groups"}, {"frequency_cm-1": 175, "symmetry": "B", "area_percent_of_strongest": 2, "kinetic_energy_and_motion": "O 38%, K 37%, N 18%"}, {"frequency_cm-1": 176, "symmetry": "A", "area_percent_of_strongest": 4, "kinetic_energy_and_motion": "O 48%, N 25%, K 20%; turns NH₂SO₃ groups"}, {"frequency_cm-1": 185, "symmetry": "B", "area_percent_of_strongest": 1, "kinetic_energy_and_motion": "O 51%, K 31%"}, {"frequency_cm-1": 187, "symmetry": "A", "area_percent_of_strongest": 3, "kinetic_energy_and_motion": "O 59%, K 25%"}, {"frequency_cm-1": 191, "symmetry": "B", "area_percent_of_strongest": 1, "kinetic_energy_and_motion": "O 60%, N 18%; turns NH₂SO₃ groups"}, {"frequency_cm-1": 352, "symmetry": "A", "area_percent_of_strongest": 16, "kinetic_energy_and_motion": "O 43%, H 33%; bends NH₂SO₃ groups"}, {"frequency_cm-1": 353, "symmetry": "B", "area_percent_of_strongest": 6, "kinetic_energy_and_motion": "O 41%, H 36%; bends NH₂SO₃ groups"}, {"frequency_cm-1": 370, "symmetry": "A", "area_percent_of_strongest": 3, "kinetic_energy_and_motion": "O 50%, H 23%, N 16%; bends NH₂SO₃ groups"}, {"frequency_cm-1": 372, "symmetry": "A", "area_percent_of_strongest": 3, "kinetic_energy_and_motion": "Li 67%, O 22%"}, {"frequency_cm-1": 380, "symmetry": "B", "area_percent_of_strongest": 11, "kinetic_energy_and_motion": "O 42%, Li 27%; bends NH₂SO₃ groups"}, {"frequency_cm-1": 387, "symmetry": "B", "area_percent_of_strongest": 2, "kinetic_energy_and_motion": "Li 41%, O 31%, N 16%"}, {"frequency_cm-1": 403, "symmetry": "A", "area_percent_of_strongest": 10, "kinetic_energy_and_motion": "O 57%, N 27%; bends NH₂SO₃ groups"}, {"frequency_cm-1": 406, "symmetry": "B", "area_percent_of_strongest": 3, "kinetic_energy_and_motion": "O 53%, N 28%; bends NH₂SO₃ groups"}, {"frequency_cm-1": 411, "symmetry": "A", "area_percent_of_strongest": 3, "kinetic_energy_and_motion": "Li 49%, O 26%"}, {"frequency_cm-1": 416, "symmetry": "B", "area_percent_of_strongest": 1, "kinetic_energy_and_motion": "Li 45%, O 33%"}, {"frequency_cm-1": 424, "symmetry": "B", "area_percent_of_strongest": 2, "kinetic_energy_and_motion": "Li 52%, O 28%"}, {"frequency_cm-1": 433, "symmetry": "A", "area_percent_of_strongest": 8, "kinetic_energy_and_motion": "Li 38%, O 36%, N 18%; bends NH₂SO₃ groups"}, {"frequency_cm-1": 438, "symmetry": "A", "area_percent_of_strongest": 3, "kinetic_energy_and_motion": "Li 73%, O 17%"}, {"frequency_cm-1": 446, "symmetry": "B", "area_percent_of_strongest": 1, "kinetic_energy_and_motion": "Li 64%, O 19%"}, {"frequency_cm-1": 527, "symmetry": "B", "area_percent_of_strongest": "<1", "kinetic_energy_and_motion": "H 43%, O 38%; bends NH₂SO₃ groups"}, {"frequency_cm-1": 529, "symmetry": "A", "area_percent_of_strongest": 3, "kinetic_energy_and_motion": "H 47%, O 34%; bends NH₂SO₃ groups"}, {"frequency_cm-1": 546, "symmetry": "A", "area_percent_of_strongest": 8, "kinetic_energy_and_motion": "O 68%, S 19%; bends NH₂SO₃ groups"}, {"frequency_cm-1": 551, "symmetry": "B", "area_percent_of_strongest": 6, "kinetic_energy_and_motion": "O 68%, S 18%; bends NH₂SO₃ groups"}, {"frequency_cm-1": 556, "symmetry": "A", "area_percent_of_strongest": 4, "kinetic_energy_and_motion": "O 53%, H 18%, S 18%; bends NH₂SO₃ groups"}, {"frequency_cm-1": 559, "symmetry": "B", "area_percent_of_strongest": "<1", "kinetic_energy_and_motion": "O 51%, H 21%, S 17%; bends NH₂SO₃ groups"}, {"frequency_cm-1": 578, "symmetry": "A", "area_percent_of_strongest": 6, "kinetic_energy_and_motion": "O 47%, H 17%, N 17%; bends NH₂SO₃ groups"}, {"frequency_cm-1": 581, "symmetry": "B", "area_percent_of_strongest": 2, "kinetic_energy_and_motion": "O 57%, S 17%, N 17%; bends NH₂SO₃ groups"}, {"frequency_cm-1": 581, "symmetry": "A", "area_percent_of_strongest": 10, "kinetic_energy_and_motion": "O 56%, S 17%; bends NH₂SO₃ groups"}, {"frequency_cm-1": 585, "symmetry": "B", "area_percent_of_strongest": 3, "kinetic_energy_and_motion": "O 43%, N 18%, H 16%; bends NH₂SO₃ groups"}, {"frequency_cm-1": 586, "symmetry": "B", "area_percent_of_strongest": 5, "kinetic_energy_and_motion": "O 51%, H 18%; bends NH₂SO₃ groups"}, {"frequency_cm-1": 586, "symmetry": "A", "area_percent_of_strongest": 3, "kinetic_energy_and_motion": "O 65%, S 21%; bends NH₂SO₃ groups"}, {"frequency_cm-1": 591, "symmetry": "B", "area_percent_of_strongest": 2, "kinetic_energy_and_motion": "O 61%, S 21%; bends NH₂SO₃ groups"}, {"frequency_cm-1": 594, "symmetry": "A", "area_percent_of_strongest": 6, "kinetic_energy_and_motion": "O 53%, N 25%; bends NH₂SO₃ groups"}, {"frequency_cm-1": 611, "symmetry": "B", "area_percent_of_strongest": 1, "kinetic_energy_and_motion": "H 57%, O 22%; bends NH₂SO₃ groups"}, {"frequency_cm-1": 617, "symmetry": "A", "area_percent_of_strongest": 2, "kinetic_energy_and_motion": "H 63%, O 16%; bends NH₂SO₃ groups"}, {"frequency_cm-1": 778, "symmetry": "A", "area_percent_of_strongest": 12, "kinetic_energy_and_motion": "N 42%, H 27%, S 20%; stretches N–S"}, {"frequency_cm-1": 788, "symmetry": "B", "area_percent_of_strongest": 1, "kinetic_energy_and_motion": "N 48%, S 28%, H 16%; stretches N–S"}, {"frequency_cm-1": 805, "symmetry": "A", "area_percent_of_strongest": 32, "kinetic_energy_and_motion": "N 54%, S 24%; stretches N–S"}, {"frequency_cm-1": 807, "symmetry": "B", "area_percent_of_strongest": 6, "kinetic_energy_and_motion": "N 52%, S 22%, H 17%; stretches N–S"}, {"frequency_cm-1": 887, "symmetry": "A", "area_percent_of_strongest": 8, "kinetic_energy_and_motion": "H 54%, N 22%; bends NH₂SO₃ groups"}, {"frequency_cm-1": 913, "symmetry": "B", "area_percent_of_strongest": "<1", "kinetic_energy_and_motion": "H 69%; bends NH₂SO₃ groups"}, {"frequency_cm-1": 951, "symmetry": "B", "area_percent_of_strongest": "<1", "kinetic_energy_and_motion": "H 67%; bends NH₂SO₃ groups"}, {"frequency_cm-1": 966, "symmetry": "A", "area_percent_of_strongest": 37, "kinetic_energy_and_motion": "H 67%, O 18%; bends NH₂SO₃ groups"}, {"frequency_cm-1": 1054, "symmetry": "B", "area_percent_of_strongest": 2, "kinetic_energy_and_motion": "O 80%, S 17%; stretches S–O symmetrically"}, {"frequency_cm-1": 1061, "symmetry": "A", "area_percent_of_strongest": 27, "kinetic_energy_and_motion": "O 79%, S 17%; stretches S–O symmetrically"}, {"frequency_cm-1": 1068, "symmetry": "A", "area_percent_of_strongest": 73, "kinetic_energy_and_motion": "O 77%, S 19%; stretches S–O symmetrically"}, {"frequency_cm-1": 1068, "symmetry": "B", "area_percent_of_strongest": 3, "kinetic_energy_and_motion": "O 79%, S 18%; stretches S–O symmetrically"}, {"frequency_cm-1": 1118, "symmetry": "A", "area_percent_of_strongest": 4, "kinetic_energy_and_motion": "H 59%, O 27%; bends NH₂SO₃ groups"}, {"frequency_cm-1": 1125, "symmetry": "B", "area_percent_of_strongest": 1, "kinetic_energy_and_motion": "H 65%, O 23%; bends NH₂SO₃ groups"}, {"frequency_cm-1": 1170, "symmetry": "A", "area_percent_of_strongest": 3, "kinetic_energy_and_motion": "H 47%, O 33%, S 15%"}, {"frequency_cm-1": 1173, "symmetry": "B", "area_percent_of_strongest": 2, "kinetic_energy_and_motion": "H 57%, O 28%; bends NH₂SO₃ groups"}, {"frequency_cm-1": 1181, "symmetry": "A", "area_percent_of_strongest": 3, "kinetic_energy_and_motion": "O 42%, S 32%, H 23%; stretches S–O antisymmetrically"}, {"frequency_cm-1": 1194, "symmetry": "B", "area_percent_of_strongest": 3, "kinetic_energy_and_motion": "O 52%, S 40%; stretches S–O antisymmetrically"}, {"frequency_cm-1": 1211, "symmetry": "A", "area_percent_of_strongest": 2, "kinetic_energy_and_motion": "O 49%, S 42%; stretches S–O antisymmetrically"}, {"frequency_cm-1": 1218, "symmetry": "B", "area_percent_of_strongest": 2, "kinetic_energy_and_motion": "O 42%, S 42%; stretches S–O antisymmetrically"}, {"frequency_cm-1": 1234, "symmetry": "A", "area_percent_of_strongest": 2, "kinetic_energy_and_motion": "S 38%, O 33%, H 25%; stretches S–O antisymmetrically"}, {"frequency_cm-1": 1243, "symmetry": "B", "area_percent_of_strongest": 2, "kinetic_energy_and_motion": "O 42%, S 40%, H 16%; stretches S–O antisymmetrically"}, {"frequency_cm-1": 1274, "symmetry": "B", "area_percent_of_strongest": "<1", "kinetic_energy_and_motion": "S 42%, O 41%; stretches S–O antisymmetrically"}, {"frequency_cm-1": 1287, "symmetry": "A", "area_percent_of_strongest": 4, "kinetic_energy_and_motion": "S 42%, O 41%; stretches S–O antisymmetrically"}, {"frequency_cm-1": 1590, "symmetry": "B", "area_percent_of_strongest": 2, "kinetic_energy_and_motion": "H 93%; bends NH₂SO₃ groups"}, {"frequency_cm-1": 1594, "symmetry": "A", "area_percent_of_strongest": 2, "kinetic_energy_and_motion": "H 92%; bends NH₂SO₃ groups"}, {"frequency_cm-1": 1605, "symmetry": "A", "area_percent_of_strongest": 3, "kinetic_energy_and_motion": "H 92%; bends NH₂SO₃ groups"}, {"frequency_cm-1": 1611, "symmetry": "B", "area_percent_of_strongest": 1, "kinetic_energy_and_motion": "H 91%; bends NH₂SO₃ groups"}, {"frequency_cm-1": 3305, "symmetry": "A", "area_percent_of_strongest": 100, "kinetic_energy_and_motion": "H 95%; stretches N–H symmetrically"}, {"frequency_cm-1": 3308, "symmetry": "B", "area_percent_of_strongest": 10, "kinetic_energy_and_motion": "H 95%; stretches N–H symmetrically"}, {"frequency_cm-1": 3369, "symmetry": "B", "area_percent_of_strongest": 12, "kinetic_energy_and_motion": "H 95%; stretches N–H"}, {"frequency_cm-1": 3371, "symmetry": "A", "area_percent_of_strongest": 36, "kinetic_energy_and_motion": "H 95%; stretches N–H symmetrically"}, {"frequency_cm-1": 3412, "symmetry": "A", "area_percent_of_strongest": 27, "kinetic_energy_and_motion": "H 91%; stretches N–H antisymmetrically"}, {"frequency_cm-1": 3422, "symmetry": "B", "area_percent_of_strongest": 16, "kinetic_energy_and_motion": "H 92%; stretches N–H antisymmetrically"}, {"frequency_cm-1": 3490, "symmetry": "A", "area_percent_of_strongest": 13, "kinetic_energy_and_motion": "H 92%; stretches N–H antisymmetrically"}, {"frequency_cm-1": 3491, "symmetry": "B", "area_percent_of_strongest": 9, "kinetic_energy_and_motion": "H 92%; stretches N–H antisymmetrically"}], "optical_modes_by_where_symmetry_allows_them": {"Raman and infrared": "47A + 46B"}, "mean_electronic_permittivity": 2.25}, "ground_state": {"method": "r²SCAN", "program": "dft", "energy_above_hull_meV_per_atom": 74, "magnetic_order": "none"}, "notes_on_the_results": {"notes": ["The line at 1068 cm⁻¹ is 73% as strong as the strongest, so the calculation's error could make them change places.", "In the vibration at 3305 cm⁻¹, with the largest move of an atom taken as 0.1 Å, the first-order changes of length include +0.01 to +0.11 Å for N–H (1.02 to 1.03 Å long).", "For the three strongest lines, the sites with at least 15% of the kinetic energy are: H3 (74%) and H4 (18%) in the A line at 3305 cm⁻¹; O2 (39%), O1 (19%), S1 (18%) and O3 (17%) in the A line at 1068 cm⁻¹; H4 (30%) and H3 (24%) in the A line at 966 cm⁻¹. An element's sites are numbered in the structure's order.", "Polar modes are given at their transverse frequencies, with only the Raman area that is scattered within about 15 cm⁻¹ of those. Their longitudinal and oblique waves scatter at other frequencies, up to 3496 cm⁻¹, and are left out of the lines, the total and the shares."]}, "run_times": {"this_property": ["r²SCAN DFPT Γ-point phonons, permittivity and Born charges with their ground state (32 atoms, 24 k-points, further k-points of its own for the field's response): 3.4 min on 16 vCPUs (Intel Xeon).", "r²SCAN DFPT Raman tensors and χ⁽²⁾ with their ground state (32 atoms, 12 k-points, 36-point k-mesh for the density and further k-points of its own for the field's response): 85 s on 16 vCPUs (Intel Xeon).", "Together these used 77 vCPU-minutes."]}}